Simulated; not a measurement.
{"formula": "Hg2PdPuO6", "space_group": "C2/m", "property": "magnetic ground state among collinear orders", "method": {"name": "r²SCAN", "program": "dft", "known_error": "On compounds of Ce, Yb and the actinides in our tests, it told rightly whether a magnet has a net moment or is an antiferromagnet in 29 of 41, and gave moments to 30 of 43 that have no magnetic order."}, "notes": ["The moments are spins alone, and a site's is that within a sphere whose radius is about 0.4 of its atom's shortest bond.", "A label such as O1 counts that element's sites, in the structure's order.", "A partly filled 5f shell has several states in r²SCAN, and a calculation can end in one that is up to 0.1 eV per atom above the lowest, with another gap and another ranking of the magnetic orders.", "The moments on plutonium are the spins alone, without the orbital moment, which opposes the spin and is usually as large or larger. The real moments on plutonium, and their order, may be quite different, or they may vanish.", "r²SCAN puts the filled 5f levels of plutonium too high and the empty ones too low, so the real gap may be much wider than r²SCAN's, as it was by 1.5 to 2 eV in our tests of three dioxides.", "The ground state leaves out spin–orbit coupling, which may narrow its gap."], "caution": "Some of these results are doubtful; see the notes after them.", "structure": {"cell": {"a": 10.639, "b": 5.719, "c": 4.895, "beta": 111.66}, "sites": [["Hg", "4i", 0.2176, 0, 0.6984], ["Pd", "2a", 0, 0, 0], ["Pu", "2d", 0, 0.5, 0.5], ["O", "4i", 0.3374, 0, 0.1676], ["O", "8j", 0.091, 0.2327, 0.3122]], "relaxed_in": "r²SCAN", "starting_structure": "a calculated one from the Alexandria database"}, "values": {"magnetic_order": "antiferromagnetic", "kind_of_order_is_decided_in_this_method": true, "net_moment_μB_per_formula_unit": 0.0, "site_moments_μB": {"Pu": [2.0, -2.0], "O1": [0.1, -0.1], "O2": [0.06, -0.06]}, "list_of_orders": [{"order": "the ground state's order (spins opposed in all of the Pu–Pu pairs at 4.90 Å, all at 5.72 Å and half at 6.04 Å)", "energy_meV_per_magnetic_atom": -3.4}, {"order": "spins opposed in all of the Pu–Pu pairs at 4.90 Å, none at 5.72 Å and all at 6.04 Å", "energy_meV_per_magnetic_atom": -2.9}, {"order": "spins opposed in all of the Pu–Pu pairs at 4.90 Å, none at 5.72 Å and none at 6.04 Å", "energy_meV_per_magnetic_atom": -1.9}, {"order": "parallel spins", "energy_meV_per_magnetic_atom": 0}]}, "ground_state": {"method": "r²SCAN", "program": "dft", "energy_above_hull_meV_per_atom": 103}, "notes_on_the_results": {"notes": ["By their coarse meshes of k-points, the list's energies can be several meV off.", "Spins are opposed in all of the Pu–Pu pairs at 4.90 Å and in all at 5.72 Å. The spins form alternating (1 1 −1) layers, 3.7 Å apart.", "This is the lowest state found from seven collinear starts. The list's distances and energies, per Pu, are from rougher runs with fewer k-points, on the structure relaxed from parallel spins. With the full k-points, and relaxed only where that promised a gain, this state lies 3.3 meV per Pu below parallel spins. Relaxing this order promised next to no gain, so its structure is the one to which the parallel start relaxed. The list leaves out further states, from +0.7 up.", "Its bands and formation energy have no values with spin–orbit coupling, since the further runs for that didn't find the crystal's magnetic state again.", "The sizes of their spin moments in μB with the coupling, and in brackets without it, are: Pu 1.85 (0.00 to 2.00), net 0.00 (1.00) per formula unit."]}}